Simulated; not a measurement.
{"formula": "MnPt2O6", "space_group": "P-31m", "property": "magnetocrystalline anisotropy and orbital moments", "method": {"name": "r²SCAN with spin–orbit coupling, in the projected form, by second variation", "program": "dft", "known_error": "On insulators with first-row d³ or high-spin d⁵ ions in our tests, it missed the measured anisotropy by up to 0.35 meV per magnetic atom. On eight of those in the DFT code, second variation missed by up to 0.13 meV, which was half of that crystal's measured value, and gave the wrong sign for one with a tiny anisotropy. r²SCAN has no unique form for spins that can tilt. On 60 random magnets with small cells, in the DFT code but with older PAW data and coarser k-meshes, the spin–orbit part in its multicollinear form, which we trust less, differed from the projected form's by a median of 21%, and had the other sign for 6. In the projected form, second variation came within 10% of self-consistent runs for 56 of the 58 of those that had both."}, "notes": ["These values belong to the calculated collinear order, which may well not be the real one, and another order would have others.", "With so heavy an element, second variation can be a third off a self-consistent result.", "None of the insulators with first-row d³ or high-spin d⁵ ions that we set against measurement had a measured anisotropy over 0.3 meV per magnetic atom. Where the calculated one was larger, PBE and r²SCAN have differed by as much as a factor of two or three.", "The anisotropy is for 0 K, and includes the dipolar energy. We haven't tested the orbital moments against measurements.", "The remaining notes are on the crystal's structure and ground state.", "r²SCAN can choose the wrong magnetic order, or give one to a crystal that really has none."], "caution": "The crystal's structure or ground state is in some doubt; see the notes after the results.", "values": {"anisotropy_constant_MJ_per_m3": 1.49, "anisotropy_energy_meV_per_magnetic_atom": 0.84, "easy_axis": "[1 0 −0.06]", "hard_axis": "[0.04 0 1]", "direction_is_clear_of_the_known_error": true, "orbital_moments_μB": {"spins along [1 0 −0.06]": {"Mn": 0.042}, "spins along [120]": {"Mn": 0.041}}}, "structure": {"cell": {"a": 5.068, "c": 4.08}, "sites": [["Mn", "1a", 0, 0, 0], ["Pt", "2d", "1/3", "2/3", 0.5], ["O", "6k", 0.3317, 0, 0.24]], "relaxed_in": "r²SCAN", "starting_structure": "a calculated one from the Alexandria database"}, "ground_state": {"method": "r²SCAN", "program": "dft", "energy_above_hull_meV_per_atom": 150, "magnetic_order": "antiferromagnetic"}, "notes_on_the_results": {"notes": ["In the calculated order, spins are opposed in all of the Mn–Mn pairs at 4.08 Å and in 2/3 at 5.07 Å. The real crystal's pattern can be another.", "Spin–orbit coupling is added to the collinear state by second variation. In r²SCAN the spin moments within atomic spheres are Mn ±2.47, O ±0.03 μB. Without spin–orbit coupling, and on a rough k-mesh, the gap is about 0.4 eV.", "The easiest direction is [1 0 −0.06]. Spins along [120] cost 0.84 meV per magnetic atom more, and along [0.04 0 1], the hardest, 2.21. The barrier between the first two is K = 1.49 MJ/m³, to within about 0.05 from the k-points and their smearing. The order has less symmetry than the crystal, and this is for the domain whose spins are reversed by the shortest step along [110] and kept by that along a.", "In meV per magnetic atom, the energy along [120] less that along [1 0 −0.06] is made of +0.83 from spin–orbit coupling in second variation and +0.01 from the dipolar fields between the atoms (without a sample's shape). Half the change in each element's spin–orbit energy is Mn −0.11, Pt +0.85, O +0.00. That splits what two elements cause together equally between them, and would add up to the first part if second order were exact.", "Orbital moments are means over a site's atoms, projected on orthogonalised (Löwdin) atomic orbitals, in second variation, and positive where parallel to the atom's spin.", "The dipolar part is summed over the spin density of the run without spin–orbit coupling. It leaves out each atom's field on itself, taking an atom to be all the points that lie nearest to it.", "In its projected form, r²SCAN sees the spin density only along the direction that is being tested, so a tilt of the spins away from that direction has no exchange field.", "The finest k-mesh has 720 points, with a smearing of 0.05 eV. The directions are compared by their free energies at that smearing. The PAW data and the cutoff, of 627 eV, are the defaults of the DFT code.", "The remaining notes are on the crystal's structure and ground state.", "A non-collinear magnetic order, of which none was calculated, is likely to be lower.", "Without a U, the gap in r²SCAN of a compound with moments on an open d shell can be several times too narrow."]}, "run_times": {"this_property": ["r²SCAN single point (18 atoms, 90 k-points, spin-polarised): 54 s on 4 vCPUs (Intel Xeon).", "NumPy and SciPy, dipolar sum over the spin density: 21 s on 4 vCPUs (Intel Xeon).", "r²SCAN single point with force-theorem magnetic anisotropy, continued from the converged state (18 atoms, 90 k-points, 720-point k-mesh for the non-self-consistent bands, spin-polarised): 9.3 min on 4 vCPUs (Intel Xeon).", "Together these used 42 vCPU-minutes."]}}